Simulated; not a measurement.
{"formula": "Sr2MnZrO6", "space_group": "Fm-3m", "property": "shifts of the vibrations at Γ with pressure", "method": {"name": "harmonic modes at Γ, from force constants by displacements in r²SCAN+U, in cells with 2% less and more volume, with the shape and atoms relaxed, in the same magnetic order", "program": "The DFT code, with our own scripts for the modes and their slopes", "known_error": "We haven't tested a magnet's slopes against measurement, but in 14 insulators without moments, half of 62 measured slopes, all under 10 cm⁻¹ per GPa, were met within 0.4."}, "notes": ["A Grüneisen parameter is −d ln ν/d ln V, and a slope is that times the frequency over the bulk modulus, both at zero pressure and 0 K.", "A line whose frequency is imaginary or zero is given no shift.", "In our tests, two codes' Grüneisen parameters differed by up to 0.15 for lines above 170 cm⁻¹, and mostly by up to 0.4 for those from 90 to 150, and none under 90 was compared. For a line near 90 cm⁻¹ that pressure softens fast, they were −5.9 and −4.4.", "Polar modes are taken at their transverse frequencies.", "The magnetic order lowers the symmetry, and so splits some lines. Their means are given.", "A negative frequency is an imaginary one.", "The remaining notes are on the crystal's structure and ground state.", "In our tests on oxides, the gap in r²SCAN with a U missed measured ones by 0.5 eV on average, and was about as often too wide as too narrow.", "r²SCAN+U can choose the wrong magnetic order, or give one to a crystal that really has none."], "caution": "Some of these results are doubtful; see the notes after them.", "structure": {"cell": {"a": 7.918}, "sites": [["Sr", "8c", 0.25, 0.25, 0.25], ["Mn", "4a", 0, 0, 0], ["Zr", "4b", 0.5, 0.5, 0.5], ["O", "24e", 0.2394, 0, 0]], "relaxed_in": "r²SCAN+U (U = 1.7 eV on Mn)", "starting_structure": "a calculated one from the Materials Project"}, "values": {"highest_mode_slope_cm-1_per_GPa": null, "highest_mode_gruneisen_parameter": null, "least_gruneisen_parameter_of_modes_from_50_cm-1": null, "modes": [{"frequency_cm-1": -90, "symmetry": "T1g", "allowed_in": "neither Raman nor infrared", "gruneisen_parameter": null, "slope_cm-1_per_GPa": null, "kinetic_energy_and_motion": "O 100%"}, {"frequency_cm-1": 125, "symmetry": "T2g", "allowed_in": "Raman", "gruneisen_parameter": null, "slope_cm-1_per_GPa": null, "kinetic_energy_and_motion": "Sr 99%"}, {"frequency_cm-1": 128, "symmetry": "T1u", "allowed_in": "infrared", "gruneisen_parameter": null, "slope_cm-1_per_GPa": null, "kinetic_energy_and_motion": "Sr 56%, O 27%"}, {"frequency_cm-1": 269, "symmetry": "T2u", "allowed_in": "neither Raman nor infrared", "gruneisen_parameter": null, "slope_cm-1_per_GPa": null, "kinetic_energy_and_motion": "O 100%"}, {"frequency_cm-1": 275, "symmetry": "T1u", "allowed_in": "infrared", "gruneisen_parameter": null, "slope_cm-1_per_GPa": null, "kinetic_energy_and_motion": "Zr 59%, O 40%"}, {"frequency_cm-1": 414, "symmetry": "T1u", "allowed_in": "infrared", "gruneisen_parameter": null, "slope_cm-1_per_GPa": null, "kinetic_energy_and_motion": "Mn 76%"}, {"frequency_cm-1": 417, "symmetry": "T2g", "allowed_in": "Raman", "gruneisen_parameter": null, "slope_cm-1_per_GPa": null, "kinetic_energy_and_motion": "O 99%"}, {"frequency_cm-1": 565, "symmetry": "T1u", "allowed_in": "infrared", "gruneisen_parameter": null, "slope_cm-1_per_GPa": null, "kinetic_energy_and_motion": "O 97%; stretches Mn–O"}, {"frequency_cm-1": 606, "symmetry": "Eg", "allowed_in": "Raman", "gruneisen_parameter": null, "slope_cm-1_per_GPa": null, "kinetic_energy_and_motion": "O 100%; stretches Mn–O"}, {"frequency_cm-1": 829, "symmetry": "A1g", "allowed_in": "Raman", "gruneisen_parameter": null, "slope_cm-1_per_GPa": null, "kinetic_energy_and_motion": "O 100%; stretches Mn–O"}], "bulk_modulus_GPa": 179}, "ground_state": {"method": "r²SCAN+U", "program": "dft", "energy_above_hull_meV_per_atom": 0, "magnetic_order": "antiferromagnetic"}, "notes_on_the_results": {"notes": ["An imaginary frequency means that in r²SCAN+U the crystal would distort along that vibration. Moving the atoms along the vibration at 90i cm⁻¹ would lower the space group to I4/m, R-3 or C2/m, or further, depending on how its components are combined.", "No shift counts as a value, since the structure is unstable as calculated.", "Its harmonic spectrum, by frozen waves, has a mode of 91i cm⁻¹ at Γ, so the crystal may distort at 0 K, and all of this is for the undistorted structure.", "The remaining notes are on the crystal's structure and ground state.", "In rougher runs, whose k-points may differ, another magnetic order lies only 0.7 meV per Mn above the one that is given, and has a gap in r²SCAN+U that is about 0.5 eV wider."]}, "run_times": {"this_property": ["r²SCAN+U relaxation in a fixed cell, 5 runs (20 atoms, 150 k-points, spin-polarised): from 10 s (1 step) to 16 s (3 steps) on 16 vCPUs (AMD EPYC), summing to 65 s.", "r²SCAN+U finite-difference Γ-point phonons with their ground state, 3 runs (20 atoms, 64 k-points, spin-polarised): 84 s to 2.3 min each on 16 vCPUs (AMD EPYC), summing to 6.0 min.", "Together these used 1.9 vCPU-hours."]}}